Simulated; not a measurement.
{"formula": "NaBaInTe3", "space_group": "P2_1/m", "property": "Bader charges", "method": {"name": "r²SCAN+rVV10, with Bader's analysis of the density", "program": "our DFT code", "known_error": "In our tests on over 100 crystals, our DFT code's and VASP's mean charges of an element differed by 0.01 e in the median, and by about 0.3 e at most, in perchlorates, where our DFT code's match a calculation with all the electrons."}, "notes": ["Sites are numbered by element in the order of the structure's list, and are given only where an element's atoms differ by 0.05 e or more.", "A Bader charge is not an oxidation state: in a salt it's usually smaller, and in an alloy it also counts how the atoms share the space.", "Our own script averages the atoms' charges, and gives any maximum of the density on a bond between two like atoms of a non-metal or metalloid to those atoms.", "The values leave out spin–orbit coupling.", "The remaining notes are on the crystal's structure and ground state.", "Without spin–orbit coupling, a narrow gap in r²SCAN+rVV10 of a compound of Sb, Te, Hg or Tl can be too wide as well as too narrow.", "With spin–orbit coupling a gap in r²SCAN+rVV10 is usually too narrow, so it needn't be nearer the real one than the gap without."], "structure": {"cell": {"a": 8.358, "b": 4.57, "c": 11.527, "beta": 94.09}, "sites": [["Na", "2e", 0.1575, 0.25, 0.0764], ["Ba", "2e", 0.6533, 0.25, 0.2982], ["In", "2e", 0.7846, 0.25, 0.6876], ["Te", "2e", 0.0808, 0.25, 0.8091], ["Te", "2e", 0.2797, 0.25, 0.4579], ["Te", "2e", 0.5789, 0.25, 0.8653]], "relaxed_in": "r²SCAN+rVV10", "starting_structure": "a calculated one from the Alexandria database"}, "values": {"mean_charges_e": {"Na": 0.85, "Ba": 1.42, "In": 0.78, "Te": -1.02}, "charges_of_unlike_sites_e": {"Te1": -1.11, "Te2": -0.92, "Te3": -1.02}, "mean_basin_volumes_Å3": {"Na": 10.8, "Ba": 29.7, "In": 24.1, "Te": 51.6}}, "ground_state": {"method": "r²SCAN+rVV10", "program": "our DFT code", "energy_above_hull_meV_per_atom": 42, "magnetic_order": "none"}, "run_times": {"this_property": ["Our DFT code, r²SCAN+rVV10 single point with Bader charges (12 atoms, 96 k-points): 26 s on 16 vCPUs (Intel Xeon)."]}}